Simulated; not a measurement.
{"material": "HfSeS on Mo₀.₇₅W₀.₂₅Te₂", "family": "stacked monolayers of transition-metal dichalcogenides", "design": {"first": "Mo0.75W0.25Te2", "second": "HfSeS"}, "what": "The band offsets of one monolayer on another. The barrier for an electron is the second sheet's conduction edge less the first's, and for a hole the first's valence edge less the second's. Where a sheet's two faces are of different elements, the one named last faces the other sheet. A polar sheet's free structure may be given either way up. No sheet's stability was tested. Structures are Cartesian, in Å.", "method": "Each free sheet is relaxed in r²SCAN+rVV10 within its structure type, after a rough relaxation in PBEsol. Its band edges against the vacuum are HSE06's, with r²SCAN's shift by spin–orbit coupling. A slightly strained common cell, relaxed in r²SCAN+rVV10, adds the dipole that joining makes. It stands for a twisted or incommensurate stack, on which the spacing and binding depend. The sheets' mixing of states and screening of each other are left out, as are excitons, and an alloy is one ordered cell. All is in VASP, without spin polarisation.", "check_against_measurements": {"summary": "Five measured barriers for electrons, all between dichalcogenides of Mo, W or Pt, were missed by 0.07 eV on average, and the difference between two that share a sheet by 0.13 eV, against 0.29 for predicting no change. Three are differences of excitons' energies that neglect their binding, so are probably too small (Baranowski 2017, Catanzaro 2023, Zhao 2024), one is converted from a valence offset (Li 2021, with Goryca 2019's gaps), and the only one from tunnelling spectra was missed by 0.26 eV (Zhang 2025). No polar sheet, no sheet of Zr, Hf or Pd, and no gap or binding energy was checked.", "properties": {"barrier for electrons": {"bar": "missed, with only five measured junctions and four independent changes, where it asks for six of each (their error in a change was 0.13 eV, against 0.29 for predicting none)", "least_change_taken_as_resolved": "0.3 eV"}}, "failed": {"barrier for holes": "an error in a change of 1.12 eV, against a bar of 0.35 and 1.07 for predicting no change, mostly through three doubtful measurements among nine"}}, "warnings": ["The telluride alloy is in its prismatic form. Grown crystals with over about 8% of W are distorted semimetals instead (Rhodes et al., arXiv:1610.02480)."], "first": {"name": "Mo0.75W0.25Te2", "formula": "Mo3WTe8", "structure_type": "trigonal prisms, with the metals ordered in a 2×2 cell", "edges_against_the_facing_vacuum_eV": {"r2SCAN": {"valence": -4.986, "conduction": -3.826}, "HSE06": {"valence": -5.167, "conduction": -3.675}, "HSE06_with_spin_orbit_shift": {"valence": -5.002, "conduction": -3.675}}, "edges_in_this_cell's_zone": ["K", "K"], "gap_eV": 1.328, "least_direct_gap_eV": 1.328, "vacuum_rise_from_far_to_facing_side_eV": 0.0, "before_relaxing": {"symbols": ["Te", "Mo", "Te", "Te", "Mo", "Te", "Te", "Mo", "Te", "Te", "W", "Te"], "cell": [[7.1788, 0.0, 0.0], [-3.5894, 6.217023, 0.0], [0.0, 0.0, 17.58497]], "positions": [[0.0, 2.072341, 7.0], [0.0, 0.0, 8.792485], [0.0, 2.072341, 10.58497], [-1.7947, 5.180853, 7.0], [-1.7947, 3.108512, 8.792485], [-1.7947, 5.180853, 10.58497], [3.5894, 2.072341, 7.0], [3.5894, 0.0, 8.792485], [3.5894, 2.072341, 10.58497], [1.7947, 5.180853, 7.0], [1.7947, 3.108512, 8.792485], [1.7947, 5.180853, 10.58497]]}, "relaxed": {"symbols": ["Te", "Mo", "Te", "Te", "Mo", "Te", "Te", "Mo", "Te", "Te", "W", "Te"], "cell": [[7.085791, 0.0, 0.0], [-3.542896, 6.136475, 0.0], [0.0, 0.0, 17.594649]], "positions": [[-0.000804, 2.045028, 7.001864], [-3.540286, 6.134969, 8.797324], [-0.000804, 2.045028, 10.592785], [-1.771448, 5.113729, 7.0], [-1.771448, 3.071251, 8.797324], [-1.771448, 5.113729, 10.594649], [3.543699, 2.045028, 7.001864], [-0.00261, 6.134969, 8.797324], [3.543699, 2.045028, 10.592785], [1.771448, 5.114657, 7.001864], [1.771448, 3.068238, 8.797324], [1.771448, 5.114657, 10.592785]]}}, "second": {"name": "HfSeS", "formula": "HfSeS", "structure_type": "octahedra, like CdI₂", "edges_against_the_facing_vacuum_eV": {"r2SCAN": {"valence": -6.076, "conduction": -4.917}, "HSE06": {"valence": -6.325, "conduction": -4.769}, "HSE06_with_spin_orbit_shift": {"valence": -6.178, "conduction": -4.767}}, "edges_in_this_cell's_zone": ["Γ", "M"], "gap_eV": 1.411, "least_direct_gap_eV": 2.289, "vacuum_rise_from_far_to_facing_side_eV": -0.069, "before_relaxing": {"symbols": ["S", "Hf", "Se"], "cell": [[3.6465, 0.0, 0.0], [-1.82325, 3.157962, 0.0], [0.0, 0.0, 17.129279]], "positions": [[-0.0, 2.105308, 7.0], [0.0, 0.0, 8.438812], [1.82325, 1.052654, 10.129279]]}, "relaxed": {"symbols": ["S", "Hf", "Se"], "cell": [[3.689182, 0.0, 0.0], [-1.844591, 3.194925, 0.0], [0.0, 0.0, 16.992775]], "positions": [[-0.0, 2.12995, 7.0], [-0.0, 0.0, 8.385896], [1.844591, 1.064975, 9.992775]]}}, "alignment": "type II, with electrons in HfSeS and holes in Mo₀.₇₅W₀.₂₅Te₂, 0.35 eV apart", "barriers_from_first_into_second_eV": {"electron": -0.98, "hole": 1.063}, "stack": {"principal_strains": [[-0.008, -0.008], [0.0082, 0.0082]], "spacing_A": 3.596, "rigid_binding_meV_per_A2": 15.44, "rise_of_second_sheet_by_the_dipole_eV": 0.112, "before_relaxing": {"symbols": ["Te", "Mo", "Te", "Te", "Mo", "Te", "Te", "Mo", "Te", "Te", "W", "Te", "Te", "Mo", "Te", "Te", "Mo", "Te", "Te", "Mo", "Te", "Te", "W", "Te", "Te", "Mo", "Te", "Te", "Mo", "Te", "Te", "Mo", "Te", "Te", "W", "Te", "Te", "Mo", "Te", "Te", "Mo", "Te", "Te", "Mo", "Te", "Te", "W", "Te", "Te", "Mo", "Te", "Te", "Mo", "Te", "Te", "Mo", "Te", "Te", "W", "Te", "Te", "Mo", "Te", "Te", "Mo", "Te", "Te", "Mo", "Te", "Te", "W", "Te", "Te", "Mo", "Te", "Te", "Mo", "Te", "Te", "Mo", "Te", "Te", "W", "Te", "S", "Hf", "Se", "S", "Hf", "Se", "S", "Hf", "Se", "S", "Hf", "Se", "S", "Hf", "Se", "S", "Hf", "Se", "S", "Hf", "Se", "S", "Hf", "Se", "S", "Hf", "Se", "S", "Hf", "Se", "S", "Hf", "Se", "S", "Hf", "Se", "S", "Hf", "Se", "S", "Hf", "Se", "S", "Hf", "Se", "S", "Hf", "Se", "S", "Hf", "Se", "S", "Hf", "Se", "S", "Hf", "Se", "S", "Hf", "Se", "S", "Hf", "Se", "S", "Hf", "Se", "S", "Hf", "Se", "S", "Hf", "Se", "S", "Hf", "Se"], "cell": [[18.597185, 0.0, 0.0], [9.298594, 16.105635, 0.0], [0.0, 0.0, 24.079424]], "positions": [[20.590344, 11.119862, 7.001864], [17.269793, 6.90524, 8.797324], [20.590344, 11.119862, 10.592785], [17.933001, 8.819753, 7.0], [19.92262, 9.202655, 8.797324], [17.933001, 8.819753, 10.594649], [19.925857, 14.572635, 7.001864], [16.606586, 10.351363, 8.797324], [19.925857, 14.572635, 10.592785], [17.267912, 12.270787, 7.001864], [19.26137, 12.654428, 8.797324], [17.267912, 12.270787, 10.592785], [15.276862, 6.518251, 7.001864], [11.956311, 2.30363, 8.797324], [15.276862, 6.518251, 10.592785], [12.619519, 4.218143, 7.0], [14.609139, 4.601045, 8.797324], [12.619519, 4.218143, 10.594649], [14.612376, 9.971025, 7.001864], [11.293105, 5.749753, 8.797324], [14.612376, 9.971025, 10.592785], [11.95443, 7.669177, 7.001864], [13.947889, 8.052818, 8.797324], [11.95443, 7.669177, 10.592785], [9.96338, 1.916641, 7.001864], [15.941423, 13.807655, 8.797324], [9.96338, 1.916641, 10.592785], [16.604631, 15.722168, 7.0], [18.594251, 16.10507, 8.797324], [16.604631, 15.722168, 10.594649], [9.298894, 5.369415, 7.001864], [5.979623, 1.148143, 8.797324], [9.298894, 5.369415, 10.592785], [6.640948, 3.067567, 7.001864], [8.634407, 3.451208, 8.797324], [6.640948, 3.067567, 10.592785], [13.948492, 13.420667, 7.001864], [10.627941, 9.206045, 8.797324], [13.948492, 13.420667, 10.592785], [11.291149, 11.120558, 7.0], [13.280769, 11.50346, 8.797324], [11.291149, 11.120558, 10.594649], [3.985412, 0.767805, 7.001864], [9.964735, 12.652168, 8.797324], [3.985412, 0.767805, 10.592785], [10.62606, 14.571592, 7.001864], [12.619519, 14.955233, 8.797324], [10.62606, 14.571592, 10.592785], [8.63501, 8.819057, 7.001864], [5.314459, 4.604435, 8.797324], [8.63501, 8.819057, 10.592785], [5.977667, 6.518948, 7.0], [7.967287, 6.90185, 8.797324], [5.977667, 6.518948, 10.594649], [7.970524, 12.27183, 7.001864], [4.651253, 8.050558, 8.797324], [7.970524, 12.27183, 10.592785], [23.909763, 9.969982, 7.001864], [7.306037, 10.353623, 8.797324], [23.909763, 9.969982, 10.592785], [3.321529, 4.217446, 7.001864], [18.598163, 0.002825, 8.797324], [3.321529, 4.217446, 10.592785], [19.26137, 1.917338, 7.0], [2.653805, 2.30024, 8.797324], [19.26137, 1.917338, 10.594649], [21.254227, 7.67022, 7.001864], [17.934956, 3.448948, 8.797324], [21.254227, 7.67022, 10.592785], [18.596281, 5.368372, 7.001864], [20.58974, 5.752013, 8.797324], [18.596281, 5.368372, 10.592785], [25.903825, 15.721472, 7.001864], [22.583275, 11.50685, 8.797324], [25.903825, 15.721472, 10.592785], [23.246482, 13.421363, 7.0], [25.236102, 13.804265, 8.797324], [23.246482, 13.421363, 10.594649], [15.940745, 3.06861, 7.001864], [21.920068, 14.952973, 8.797324], [15.940745, 3.06861, 10.592785], [13.2828, 0.766762, 7.001864], [15.276259, 1.150403, 8.797324], [13.2828, 0.766762, 10.592785], [9.608593, 11.980799, 14.086649], [7.748875, 13.054508, 15.472545], [7.748875, 10.90709, 17.079424], [13.32803, 11.980799, 14.086649], [11.468312, 13.054508, 15.472545], [11.468312, 10.90709, 17.079424], [17.047467, 11.980799, 14.086649], [15.187749, 13.054508, 15.472545], [15.187749, 10.90709, 17.079424], [20.766904, 11.980799, 14.086649], [18.907186, 13.054508, 15.472545], [18.907186, 10.90709, 17.079424], [24.486341, 11.980799, 14.086649], [22.626623, 13.054508, 15.472545], [22.626623, 10.90709, 17.079424], [7.748875, 8.759672, 14.086649], [5.889156, 9.833381, 15.472545], [5.889156, 7.685963, 17.079424], [11.468312, 8.759672, 14.086649], [9.608593, 9.833381, 15.472545], [9.608593, 7.685963, 17.079424], [15.187749, 8.759672, 14.086649], [13.32803, 9.833381, 15.472545], [13.32803, 7.685963, 17.079424], [18.907186, 8.759672, 14.086649], [17.047467, 9.833381, 15.472545], [17.047467, 7.685963, 17.079424], [22.626623, 8.759672, 14.086649], [20.766904, 9.833381, 15.472545], [20.766904, 7.685963, 17.079424], [5.889156, 5.538545, 14.086649], [4.029438, 6.612254, 15.472545], [4.029437, 4.464836, 17.079424], [9.608593, 5.538545, 14.086649], [7.748874, 6.612254, 15.472545], [7.748874, 4.464836, 17.079424], [13.32803, 5.538545, 14.086649], [11.468311, 6.612254, 15.472545], [11.468311, 4.464836, 17.079424], [17.047467, 5.538545, 14.086649], [15.187748, 6.612254, 15.472545], [15.187748, 4.464836, 17.079424], [20.766904, 5.538545, 14.086649], [18.907185, 6.612254, 15.472545], [18.907185, 4.464836, 17.079424], [4.029437, 2.317418, 14.086649], [2.169719, 3.391127, 15.472545], [2.169719, 1.243709, 17.079424], [7.748874, 2.317418, 14.086649], [5.889156, 3.391127, 15.472545], [5.889156, 1.243709, 17.079424], [11.468311, 2.317418, 14.086649], [9.608593, 3.391127, 15.472545], [9.608593, 1.243709, 17.079424], [15.187748, 2.317418, 14.086649], [13.32803, 3.391127, 15.472545], [13.328029, 1.243709, 17.079424], [18.907185, 2.317418, 14.086649], [17.047467, 3.391127, 15.472545], [17.047466, 1.243709, 17.079424], [11.468312, 15.201926, 14.086649], [0.31, 0.17, 15.472545], [9.608594, 14.128217, 17.079424], [15.187749, 15.201926, 14.086649], [4.029437, 0.17, 15.472545], [13.328031, 14.128217, 17.079424], [18.907186, 15.201926, 14.086649], [7.748874, 0.17, 15.472545], [17.047468, 14.128217, 17.079424], [22.626623, 15.201926, 14.086649], [11.468311, 0.17, 15.472545], [20.766904, 14.128217, 17.079424], [26.34606, 15.201926, 14.086649], [15.187748, 0.17, 15.472545], [24.486341, 14.128217, 17.079424]]}, "relaxed": {"symbols": ["Te", "Mo", "Te", "Te", "Mo", "Te", "Te", "Mo", "Te", "Te", "W", "Te", "Te", "Mo", "Te", "Te", "Mo", "Te", "Te", "Mo", "Te", "Te", "W", "Te", "Te", "Mo", "Te", "Te", "Mo", "Te", "Te", "Mo", "Te", "Te", "W", "Te", "Te", "Mo", "Te", "Te", "Mo", "Te", "Te", "Mo", "Te", "Te", "W", "Te", "Te", "Mo", "Te", "Te", "Mo", "Te", "Te", "Mo", "Te", "Te", "W", "Te", "Te", "Mo", "Te", "Te", "Mo", "Te", "Te", "Mo", "Te", "Te", "W", "Te", "Te", "Mo", "Te", "Te", "Mo", "Te", "Te", "Mo", "Te", "Te", "W", "Te", "S", "Hf", "Se", "S", "Hf", "Se", "S", "Hf", "Se", "S", "Hf", "Se", "S", "Hf", "Se", "S", "Hf", "Se", "S", "Hf", "Se", "S", "Hf", "Se", "S", "Hf", "Se", "S", "Hf", "Se", "S", "Hf", "Se", "S", "Hf", "Se", "S", "Hf", "Se", "S", "Hf", "Se", "S", "Hf", "Se", "S", "Hf", "Se", "S", "Hf", "Se", "S", "Hf", "Se", "S", "Hf", "Se", "S", "Hf", "Se", "S", "Hf", "Se", "S", "Hf", "Se", "S", "Hf", "Se", "S", "Hf", "Se", "S", "Hf", "Se"], "cell": [[18.597185, 0.0, 0.0], [9.298594, 16.105635, 0.0], [0.0, 0.0, 24.182273]], "positions": [[20.591285, 11.11865, 7.00194], [17.269186, 6.90423, 8.80955], [20.590133, 11.114878, 10.612481], [17.932754, 8.819634, 7.000139], [19.921043, 9.201126, 8.808528], [17.929459, 8.819413, 10.61565], [19.926513, 14.573895, 7.002093], [16.605804, 10.35164, 8.807914], [19.930095, 14.572296, 10.616577], [17.266537, 12.27066, 7.001772], [19.262827, 12.654177, 8.807288], [17.267984, 12.2725, 10.607498], [15.277704, 6.517213, 7.002257], [11.955331, 2.30362, 8.809524], [15.277269, 6.517849, 10.61964], [12.619491, 4.218088, 7.000298], [14.608392, 4.601803, 8.80975], [12.61777, 4.215313, 10.620368], [14.61275, 9.97241, 7.002167], [11.29361, 5.748681, 8.808226], [14.610951, 9.975661, 10.617469], [11.953259, 7.668818, 7.002108], [13.948786, 8.053018, 8.809308], [11.954803, 7.666467, 10.616052], [9.964128, 1.915472, 7.002207], [15.941084, 13.809573, 8.808614], [9.962687, 1.914257, 10.619494], [16.604619, 15.722263, 7.000281], [18.59462, 16.1041, 8.809371], [16.607449, 15.723067, 10.619986], [9.299256, 5.370627, 7.001785], [5.979727, 1.147844, 8.809978], [9.297372, 5.369147, 10.607409], [6.639438, 3.067279, 7.002127], [8.633082, 3.449629, 8.808099], [6.637197, 3.069434, 10.616827], [13.949322, 13.419804, 7.00223], [10.630075, 9.20592, 8.808829], [13.948645, 13.42122, 10.619194], [11.291172, 11.120536, 7.000362], [13.280274, 11.504633, 8.809475], [11.292404, 11.120027, 10.62347], [3.985922, 0.769045, 7.002204], [9.963976, 12.650369, 8.809375], [3.98545, 0.766376, 10.618411], [10.624549, 14.571169, 7.002059], [12.618722, 14.955095, 8.808981], [10.621729, 14.568054, 10.614912], [8.636021, 8.818091, 7.001983], [5.314498, 4.605805, 8.809108], [8.640257, 8.818626, 10.612677], [5.977562, 6.519186, 7.000153], [7.966952, 6.902775, 8.807428], [5.977096, 6.523176, 10.616062], [7.970834, 12.273047, 7.002227], [4.650338, 8.05196, 8.809353], [7.970322, 12.273042, 10.618958], [23.908403, 9.969844, 7.002232], [7.306027, 10.35379, 8.809115], [23.909472, 9.96972, 10.619154], [3.322532, 4.216395, 7.002272], [18.597686, 0.002223, 8.807405], [3.323199, 4.217364, 10.620123], [19.261526, 1.917278, 7.0], [2.655564, 2.299905, 8.808883], [19.263837, 1.915273, 10.610855], [21.254574, 7.671494, 7.002301], [17.936165, 3.449015, 8.808272], [21.252786, 7.669964, 10.620797], [18.594959, 5.368089, 7.002259], [20.590301, 5.75163, 8.809296], [18.5982, 5.367627, 10.619127], [25.904547, 15.720488, 7.001905], [22.583834, 11.507001, 8.809621], [25.901912, 15.723549, 10.610391], [23.246514, 13.421312, 7.000319], [25.235281, 13.803855, 8.809175], [23.245724, 13.421884, 10.621276], [15.941203, 3.070144, 7.002022], [21.921711, 14.953156, 8.809488], [15.943435, 3.072194, 10.614465], [13.281388, 0.766634, 7.002255], [15.27533, 1.152406, 8.808074], [13.281163, 0.768963, 10.620596], [9.611421, 11.98083, 14.208695], [7.748966, 13.054888, 15.587194], [7.749523, 10.907567, 17.181653], [13.326189, 11.977549, 14.209519], [11.467994, 13.053854, 15.586665], [11.468517, 10.907225, 17.182208], [17.046799, 11.977885, 14.22067], [15.187866, 13.054563, 15.587219], [15.186628, 10.906799, 17.18198], [20.767655, 11.985502, 14.216827], [18.907749, 13.054165, 15.587319], [18.908207, 10.90633, 17.181784], [24.485561, 11.979892, 14.209758], [22.626028, 13.054657, 15.587225], [22.626722, 10.906682, 17.18155], [7.745986, 8.759406, 14.216512], [5.889387, 9.833084, 15.587228], [5.888672, 7.684934, 17.181658], [11.466585, 8.764501, 14.212629], [9.609539, 9.833731, 15.586915], [9.608158, 7.687675, 17.181722], [15.188773, 8.757876, 14.211394], [13.327553, 9.834008, 15.586936], [13.327595, 7.685638, 17.181755], [18.912339, 8.761495, 14.215222], [17.04718, 9.833866, 15.587337], [17.047886, 7.685403, 17.181727], [22.625519, 8.759128, 14.209648], [20.766359, 9.832834, 15.587116], [20.76841, 7.68726, 17.182273], [5.888205, 5.533078, 14.215186], [4.029123, 6.612096, 15.586562], [4.028804, 4.464933, 17.182252], [9.610045, 5.539318, 14.22087], [7.748916, 6.612347, 15.587197], [7.7486, 4.4638, 17.181812], [13.329735, 5.53967, 14.210803], [11.46799, 6.611635, 15.587371], [11.46977, 4.462884, 17.181831], [17.045758, 5.537098, 14.210932], [15.187718, 6.612364, 15.587299], [15.188326, 4.46434, 17.181792], [20.766363, 5.539448, 14.207679], [18.907858, 6.612342, 15.586848], [18.90639, 4.464654, 17.182037], [4.030381, 2.320332, 14.211112], [2.169745, 3.39131, 15.586901], [2.17073, 1.24404, 17.181493], [7.750309, 2.317462, 14.211411], [5.888707, 3.391953, 15.587438], [5.889595, 1.244023, 17.181643], [11.47129, 2.318369, 14.209212], [9.608318, 3.390953, 15.587034], [9.609724, 1.243846, 17.182148], [15.185126, 2.313024, 14.214928], [13.328083, 3.390417, 15.586877], [13.327205, 1.243729, 17.182102], [18.90386, 2.320838, 14.21916], [17.047968, 3.390892, 15.587339], [17.046573, 1.243639, 17.181697], [11.470669, 15.202913, 14.213844], [0.309714, 0.169843, 15.587267], [9.609936, 14.127726, 17.181858], [15.186437, 15.201388, 14.210853], [4.029189, 0.169405, 15.587129], [13.327329, 14.127746, 17.181943], [18.904889, 15.203077, 14.212208], [7.749548, 0.170296, 15.58705], [17.048722, 14.129077, 17.181844], [22.625, 15.202167, 14.209776], [11.468534, 0.170173, 15.586491], [20.766538, 14.129109, 17.181859], [26.34871, 15.200959, 14.21821], [15.187177, 0.170808, 15.587298], [24.484954, 14.128374, 17.181876]]}}, "run_times": ["r²SCAN+rVV10 relaxation of a free sheet in VASP, on 5×5 k-points (12 atoms): 1,678 s on 16 vCPUs (AMD EPYC).", "r²SCAN and HSE06 bands of a free sheet in VASP, on 6×6 k-points (12 atoms): 240 s on 60 vCPUs (AMD EPYC).", "r²SCAN bands of a free sheet with spin–orbit coupling in VASP, on 6×6 k-points (12 atoms): 184 s on 60 vCPUs (Intel Xeon).", "r²SCAN+rVV10 relaxation of a free sheet in VASP, on 9×9 k-points (3 atoms): 1,118 s on 16 vCPUs (AMD EPYC).", "r²SCAN and HSE06 bands of a free sheet in VASP, on 12×12 k-points (3 atoms): 145 s on 16 vCPUs (Intel Xeon).", "r²SCAN bands of a free sheet with spin–orbit coupling in VASP, on 24×24 k-points (3 atoms): 318 s on 16 vCPUs (Intel Xeon).", "r²SCAN+rVV10 search for the stack's spacing in VASP, on 2×2 k-points (159 atoms): 8,266 s on 60 vCPUs (Intel Xeon).", "r²SCAN+rVV10 relaxation of the stack in VASP, on 2×2 k-points (159 atoms): 6,569 s on 60 vCPUs (Intel Xeon).", "r²SCAN+rVV10 energy and dipole of the stack in VASP, on 2×2 k-points (159 atoms): 6,226 s on 60 vCPUs (AMD EPYC).", "r²SCAN+rVV10 energy and dipole of the stack's lower sheet in VASP, on 2×2 k-points (84 atoms): 7,656 s on 60 vCPUs (Intel Xeon).", "r²SCAN+rVV10 energy and dipole of the stack's upper sheet in VASP, on 2×2 k-points (75 atoms): 2,360 s on 60 vCPUs (Intel Xeon)."]}